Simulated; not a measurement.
{"formula": "K2Pb(OH)6", "space_group": "R-3", "property": "Seebeck coefficient against doping and temperature", "of": {"carriers": "holes"}, "method": {"name": "Boltzmann equation at a constant relaxation time, on r²SCAN's bands with spin–orbit coupling", "program": "The DFT code and BoltzTraP2 26.3.1", "known_error": "In our only tests with gaps over 1 eV in r²SCAN, on three oxides and TiCoSb, whose gaps reach 2.2 eV, it fell short of all 14 measured coefficients, typically by a third."}, "notes": ["BoltzTraP2 interpolated the bands from 133 k-points that symmetry leaves distinct, and misses further points near the edges by about 1 meV.", "Each mass is that of one parabolic band with as many holes and the same conductivity or Seebeck coefficient.", "The values without an axis are for grains of all orientations side by side.", "While one sign of carrier conducts, the coefficient depends on how the relaxation time changes with energy, and not on its length. The second set of values has scattering in proportion to the density of states, which in doped crystals missed measurements by more, nearly always falling short, and sometimes had the wrong sign.", "Doping only moves the Fermi level in the static crystal's bands, which is crude at 10²¹ per cm³. Phonon drag and polarons are left out, and whether the crystal can be so doped or so heated isn't calculated.", "The remaining notes are on the crystal's structure and ground state.", "The gap in r²SCAN is typically 20 to 30% too narrow, by our tests."], "caution": "Some of these results are doubtful; see the notes after them.", "structure": {"cell": {"a": 6.641, "c": 12.839}, "sites": [["K", "6c", 0, 0, 0.2875], ["Pb", "3a", 0, 0, 0], ["O", "18f", 0.0293, 0.4472, 0.762], ["H", "18f", 0.0018, 0.449, 0.1953]], "relaxed_in": "r²SCAN", "starting_structure": "a calculated one from the Materials Project"}, "values": {"net_doping_per_cm3": [1e+18, 1e+19, 1e+20, 1e+21], "seebeck_coefficient_microvolt_per_K": {"300 K": [783, 584, 386, 193], "600 K": [835, 637, 439, 240], "900 K": [858, 660, 461, 262]}, "seebeck_coefficient_with_scattering_by_density_of_states_microvolt_per_K": {"300 K": [740, 542, 346, 166], "600 K": [831, 633, 435, 241], "900 K": [859, 660, 462, 263]}, "seebeck_coefficient_by_axis_microvolt_per_K": {"a": {"300 K": [778, 580, 382, 190], "600 K": [837, 639, 440, 242], "900 K": [863, 664, 466, 267]}, "c": {"300 K": [786, 587, 390, 195], "600 K": [834, 636, 437, 238], "900 K": [854, 656, 457, 257]}}, "conductivity_over_relaxation_time_1e18_per_ohm_m_s": {"300 K": [0.0059, 0.059, 0.59, 5.6], "600 K": [0.0046, 0.046, 0.46, 4.4], "900 K": [0.0037, 0.037, 0.37, 3.5]}, "conductivity_over_relaxation_time_by_axis_1e18_per_ohm_m_s": {"a": {"300 K": [0.0039, 0.039, 0.38, 3.6], "600 K": [0.003, 0.03, 0.3, 2.8], "900 K": [0.0024, 0.024, 0.24, 2.3]}, "c": {"300 K": [0.01, 0.1, 1.0, 9.5], "600 K": [0.0078, 0.078, 0.78, 7.5], "900 K": [0.0062, 0.062, 0.62, 6.0]}}, "fermi_level_below_the_valence_band_top_eV": {"300 K": [-0.18, -0.12, -0.06, 0.01], "600 K": [-0.4, -0.28, -0.16, -0.04], "900 K": [-0.65, -0.47, -0.29, -0.1]}, "conductivity_mass_in_electron_masses": {"300 K": [4.8, 4.8, 4.8, 5.1], "600 K": [6.2, 6.2, 6.2, 6.4], "900 K": [7.6, 7.6, 7.7, 7.9]}, "seebeck_mass_in_electron_masses": {"300 K": [9.4, 9.4, 9.4, 9.0], "600 K": [7.1, 7.1, 7.0, 6.7], "900 K": [5.6, 5.6, 5.6, 5.4]}, "highest_power_factor_over_relaxation_time_1e10_W_per_m_K2_s": {"300 K": 21, "600 K": 25, "900 K": 24}, "doping_at_that_power_factor_per_cm3": {"300 K": 1e+21, "600 K": 1e+21, "900 K": 1e+21}, "seebeck_coefficient_at_that_power_factor_microvolt_per_K": {"300 K": 193, "600 K": 240, "900 K": 262}, "gap_of_these_bands_eV": 2.82}, "ground_state": {"method": "r²SCAN", "program": "dft", "energy_above_hull_meV_per_atom": 0, "magnetic_order": "none"}, "notes_on_the_results": {"notes": ["The bands have a gap of 2.82 eV, against a gap of 2.81 eV without spin–orbit coupling.", "Within 0.3 eV of their top, the valence bands have maxima at Γ (one valley, shared by 2 bands).", "The highest power factor is sought among the dopings of 10¹⁷ to 10²¹ per cm³ that give the coefficient the carriers' own sign, and leave the Fermi level within 0.5 eV of the gap. At 300, 600 and 900 K it is still rising at one of those limits."]}, "run_times": {"this_property": ["r²SCAN+SOC single point with band energies, 3 runs (15 atoms, 4×4×4 k-mesh): from 6 s (bands at 15 k-points) to 17 s (bands at 86 k-points) on 16 vCPUs (AMD EPYC), summing to 34 s.", "BoltzTraP2, band interpolation and Boltzmann transport (15 atoms, 10 bands, 133 irreducible k-points): 6 s on 4 vCPUs (Intel Xeon).", "BoltzTraP2, band interpolation and search for valleys (15 atoms, 10 bands, 133 irreducible k-points): 3 s on 4 vCPUs (Intel Xeon).", "Together these used 9.7 vCPU-minutes."]}}